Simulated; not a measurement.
{"formula": "Y3IrAl3GeSi", "space_group": "P-6", "property": "electric field gradients and quadrupole couplings", "method": {"name": "r²SCAN", "program": "dft", "known_error": "In our tests on 74 crystals, 83 quadrupole couplings of various elements lay typically 10% from the measured ones, and within 25% four times in five, though small ones can be far off."}, "notes": ["Spin–orbit coupling is left out, which can move the gradients at and beside Ir. In our tests it moved some heavy elements' by next to nothing, and Bi's in Bi₂Se₃ by over half."], "caution": "Some of these results are doubtful; see the notes after them.", "values": {"sites": null}, "structure": {"cell": {"a": 6.93, "c": 4.221}, "sites": [["Y", "3j", 0.416, 0.0013, 0], ["Ir", "1a", 0, 0, 0], ["Al", "3k", 0.2307, 0.2267, 0.5], ["Ge", "1d", "1/3", "2/3", 0.5], ["Si", "1f", "2/3", "1/3", 0.5]], "relaxed_in": "r²SCAN", "starting_structure": "a calculated one from the Open Quantum Materials Database"}, "ground_state": {"method": "r²SCAN", "program": "dft", "energy_above_hull_meV_per_atom": 0, "magnetic_order": "none"}, "notes_on_the_results": {"notes": ["The gradients are for atoms at rest. Vzz is the tensor's principal value of largest size, in 10²¹ V/m², and η its asymmetry. C_Q is the size of eQVzz/h, for ¹⁹¹Ir, which has spin 3/2 and Q = +816 mb (Stone, IAEA, INDC(NDS)-0833, 2021). None is given as a value, since a gradient at Ir didn't settle.", "The gradient at Ir didn't settle, since its Vzz of about −0.48 changes by 0.16 on a coarser mesh of k-points.", "Vzz at other sites: Y +2.78, Al −3.06, Ge −9.46, Si −3.24.", "At another element's site that isn't called unsure, a coarser mesh of k-points may change the gradient by up to a quarter, or by 0.04 × 10²¹ V/m² where it is small."]}, "run_times": {"this_property": ["r²SCAN single point with electric field gradients, 2 runs (9 atoms, 800 eV cutoff): 47 s (1,215 k-points) and 89 s (2,736 k-points) on 16 vCPUs (AMD EPYC)."]}}